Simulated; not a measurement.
{"formula": "Mg2CrNb2O8", "space_group": "C2/c", "property": "band gap and magnetic moments under pressure", "method": {"name": "r²SCAN+U (U = 1 eV on Cr), from cells of slightly less and more volume with the shape and atoms relaxed, at 0 K", "program": "dft", "known_error": "In our tests of r²SCAN on nine mostly stiff crystals without moments, the gap's dE/d ln V was on average 1.0 eV from the measured one and its dE/dP 7 meV per GPa, though a soft crystal's error per GPa can be many times that, and those tests say nothing of a magnet's slopes."}, "notes": ["The remaining notes are on the crystal's structure and ground state.", "In our tests on oxides, the gap in r²SCAN with a U missed measured ones by 0.5 eV on average, and was about as often too wide as too narrow.", "r²SCAN+U can choose the wrong magnetic order, or give one to a crystal that really has none."], "caution": "Some of these results are doubtful; see the notes after them.", "values": {"gap_slope_with_pressure_meV_per_GPa": -62.1, "gap_slope_with_log_volume_eV": 8.01, "least_direct_gap_slope_with_log_volume_eV": 7.7, "log_moment_slope_with_log_volume": 0.28, "hydrostatic_bulk_modulus_GPa": 129}, "structure": {"cell": {"a": 19.036, "b": 5.975, "c": 5.13, "beta": 90.6}, "sites": [["Mg", "8f", 0.2291, 0.1407, 0.2468], ["Cr", "4e", 0, 0.1491, 0.25], ["Nb", "8f", 0.1167, 0.3349, 0.7414], ["O", "8f", 0.0583, 0.1323, 0.5774], ["O", "8f", 0.0719, 0.3882, 0.0745], ["O", "8f", 0.1878, 0.3969, 0.4528], ["O", "8f", 0.1909, 0.1451, 0.8816]], "relaxed_in": "r²SCAN+U (U = 1 eV on Cr)", "starting_structure": "a calculated one from the Materials Project"}, "ground_state": {"method": "r²SCAN+U", "program": "dft", "energy_above_hull_meV_per_atom": 61, "band_gap_eV": 0.75, "magnetic_order": "antiferromagnetic"}, "notes_on_the_results": {"notes": ["With 2% less and more volume (steps of 0.02 in ln V), and the shape and atoms relaxed, in the same magnetic order, the pressure changes by +2.70 and −2.46 GPa, which is a bulk modulus of 129 GPa. Each 1% of volume changes a by 0.41%, b by 0.35% and c by 0.24%, and the angles too.", "The r²SCAN+U gap changes by −162 meV when squeezed and by +158 meV when stretched, so dE/d ln V is 8.01 eV and dE/dP is −62.1 meV per GPa.", "The least direct gap changes by −155 meV when squeezed and by +153 meV when stretched, so its dE/d ln V is 7.70 eV and its dE/dP is −59.7 meV per GPa.", "The integral of the spin density's size, which is 0.30 μB per atom, changes by −0.59% when squeezed and by +0.52% when stretched, so d ln m/d ln V is 0.28.", "Its elastic constants didn't settle whether the structure is mechanically stable, and these results are for it with its symmetry kept.", "The remaining notes are on the crystal's structure and ground state.", "The crystal's relaxation began in space group Cc with 26 atoms in the primitive cell, and ended within 0.03 Å of the higher symmetry of space group C2/c."]}, "run_times": {"this_property": ["r²SCAN+U relaxation in a fixed cell, 7 runs (26 atoms, 128 k-points, spin-polarised): from 61 s (1 step) to 3.5 min (6 steps) on 16 vCPUs (AMD EPYC), summing to 17 min.", "r²SCAN+U single point with band energies, 3 runs (26 atoms, 128 k-points, bands at 94 k-points, spin-polarised): 67 to 74 s each on 16 vCPUs (AMD EPYC), summing to 3.6 min.", "Together these used 5.6 vCPU-hours."]}}